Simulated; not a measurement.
{"material": "Zr₂Rh on GaAs(110)", "family": "metallic compounds on III–V and II–VI semiconductors", "design": {"semiconductor": "GaAs", "face": "(110)", "contact": "Zr2Rh"}, "name": "Zr₂Rh on GaAs(110)", "semiconductor": "GaAs", "semiconductor_face": "(110)", "contact": "Zr2Rh", "contact_structure": "relaxed from COD 1524522", "contact_space_group": "I4/mcm", "spin": "none, so any magnetic order is left out", "terminating_element": null, "segregated_element": null, "method": "Periodic cells of alternating semiconductor and contact, each with two interfaces and its own orientation of the contact, which takes the strain. The learned potential PET-MAD chose each cell's endings and arrangement. Our DFT code then relaxed all but the semiconductor's middle in r²SCAN (PAW, 480 eV). A barrier joins r²SCAN's Fermi level to the bulk's HSE06 band edges through the electrostatic potential in that middle, with spin–orbit coupling in the valence edge. It and the interface energy are means of the cell's two interfaces. The interface energy is against the bulk semiconductor and the strained contact, whose strain energy is the learned potential's, at the chemical potentials given, which are in the middle of any range that is left free, and against the pure element for any added atoms. That with no reservoir has each cell at the potentials that favour it least, of those that the two crystals allow. A relaxation has settled once its forces are under 0.12 eV/Å and the next step promises under 0.03 eV, or once they are under 0.35 eV/Å and two steps have gained under 0.03 eV.", "check_against_measurements": {"summary": "This method failed its comparison with measurements on such contacts. Against 47 published barriers of cleanly laid contacts on III–V crystals, nearly all pure metals and two on an antimony-covered face, it was 0.30 eV off (root mean square), and 0.19 eV too low on average. The difference between two contacts on one crystal was 0.22 eV off, which is worse than the 0.17 eV of predicting none, though the difference between two semiconductors under one metal did beat that. These compounds, the ordered alloys and interface energies are unchecked. So these values are this method's, and aren't known to be a real contact's.", "properties": {}}, "notes": ["arsenic's chemical potential is against its layers as r²SCAN relaxed them, which lie much further apart than in grey arsenic", "every interface is clean and at 0 K; the search lets the outer 3 to 4 Å of each crystal mix, which for a reactive metal can take up most or all of the contact, as that may be only 11 Å thick", "the search is short and can miss the lowest arrangement, and the barriers have no image lowering or band bending", "the k-mesh is shifted to leave out the zone's centre, so states at a band's very edge aren't sampled; a negative barrier means that the Fermi level lies in the band, and its size is rough", "VASP supplied the band edges' small steps from the k-mesh to the true extrema, and the spin–orbit shift"], "caution": "Some of these results are doubtful; see the notes after them.", "electron_barrier_eV": 0.45, "hole_barrier_eV": 0.78, "hse06_band_gap_eV": 1.23, "interface_energy_J_per_m2": -0.31, "interface_energy_with_no_reservoir_J_per_m2": 0.04, "values_are": "means over the cells", "cells_without_a_result": 0, "barrier_standard_error_eV": 0.14, "barrier_standard_error_is": "from the 0.14 eV by which such a contact's cells usually scatter", "chemical_potentials_against_the_elements_eV": {"Ga": -0.45, "As": -0.45, "Zr": -0.44, "Rh": -0.89}, "cells": [{"contact_face": "(100)", "contact_strains_percent": [3.0, 0.2], "area_angstrom2": 113.7, "formula": "As66Ga65Rh25Zr60", "electron_barrier_eV": 0.45, "hole_barrier_eV": 0.78, "interface_energy_J_per_m2": -0.31, "depth_of_the_deepest_atom_whose_bonding_differs_from_the_bulks_angstrom": 3.8, "k_mesh": [6, 2, 1], "largest_force_eV_per_angstrom": 0.099, "relaxation_settled": true, "thickest_mixed_layer_angstrom": 3.4, "contact_atoms": 85, "contact_atoms_over_3.6_angstrom_from_the_semiconductors": 34, "structure_from_the_learned_potential": {"lattice_angstrom": [[0.0, 5.671, 0.0], [-20.049, 0.0, 0.0], [6.323, -1.852, 40.846]], "species": ["Zr", "Zr", "Zr", "Zr", "Zr", "Zr", "Rh", "Rh", "Rh", "Rh", "Rh", "Rh", "Ga", "Zr", "Zr", "Zr", "Zr", "Zr", "Ga", "As", "Ga", "As", "Ga", "Zr", "Zr", "Zr", "Rh", "Zr", "Zr", "Zr", "Ga", "As", "As", "As", "Zr", "As", "As", "As", "As", "Ga", "As", "Ga", "Ga", "Ga", "Ga", "Ga", "Ga", "Ga", "Ga", "Ga", "As", "As", "As", "As", "As", "Ga", "As", "Ga", "As", "Ga", "As", "Ga", "As", "Ga", "As", "Ga", "As", "Ga", "As", "Ga", "As", "Ga", "As", "Ga", "As", "Ga", "As", "Ga", "As", "Ga", "As", "Ga", "As", "Ga", "As", "Ga", "As", "Ga", "As", "Ga", "As", "Ga", "As", "Ga", "As", "Ga", "As", "Ga", "As", "Ga", "As", "Ga", "As", "Ga", "As", "Ga", "As", "Ga", "As", "Ga", "As", "Ga", "As", "Ga", "As", "Ga", "As", "Ga", "As", "Ga", "As", "Ga", "As", "Ga", "As", "As", "As", "As", "As", "As", "Ga", "Ga", "Ga", "Ga", "Ga", "Ga", "Ga", "Ga", "As", "As", "Ga", "Ga", "As", "As", "As", "As", "Ga", "Zr", "Ga", "As", "Zr", "As", "Zr", "Zr", "Zr", "Zr", "Zr", "Zr", "As", "As", "Ga", "Zr", "As", "Zr", "Ga", "Ga", "Zr", "Zr", "Rh", "Rh", "Rh", "Rh", "Rh", "Rh", "Zr", "Zr", "Zr", "Zr", "Zr", "Zr", "Zr", "Zr", "Zr", "Zr", "Zr", "Zr", "Rh", "Rh", "Rh", "Rh", "Rh", "Rh", "Zr", "Zr", "Zr", "Zr", "Zr", "Zr", "Zr", "Zr", "Zr", "Zr", "Zr", "Zr", "Rh", "Rh", "Rh", "Rh", "Rh", "Rh", "Zr", "Zr", "Zr", "Zr", "Zr", "Zr"], "cartesian_positions_angstrom": [[-13.748, 1.231, -16.769], [-11.596, 3.971, -16.745], [-4.973, 3.818, -16.834], [-18.191, 3.928, -16.766], [-7.082, 0.964, -16.602], [-0.122, 1.045, -16.746], [-2.608, 2.426, -16.164], [-2.587, 5.259, -16.064], [-9.287, 5.243, -15.385], [-9.151, 2.443, -15.471], [-16.335, 5.55, -15.57], [-15.98, 2.652, -15.511], [-18.161, 1.637, -14.682], [-11.5, 1.242, -14.661], [-0.745, 3.813, -14.706], [-4.567, 0.978, -14.664], [-14.085, 4.363, -14.502], [-6.795, 3.808, -14.384], [-1.528, 1.068, -14.294], [-11.384, 4.119, -14.025], [-3.872, 3.799, -14.202], [-14.061, 1.551, -13.99], [-7.525, 0.94, -13.828], [-17.689, 4.347, -13.621], [-9.461, 2.706, -12.646], [-16.204, 1.42, -12.482], [-2.217, 2.668, -12.433], [-19.626, 1.381, -12.315], [-9.963, 5.566, -12.255], [-2.65, 5.312, -12.18], [-4.769, 2.105, -12.157], [-7.511, 4.479, -11.919], [-15.433, 4.169, -12.041], [-20.031, 4.144, -12.046], [-12.717, 2.925, -11.885], [-1.94, 1.481, -10.228], [-17.905, 1.36, -10.147], [-10.231, 1.645, -10.201], [-14.034, 1.388, -10.086], [-12.132, 5.398, -10.302], [-5.919, 1.674, -9.952], [-7.895, 5.938, -9.978], [-15.933, 5.492, -9.98], [-4.268, 5.538, -10.044], [-20.006, 5.594, -9.92], [-18.006, 2.766, -8.077], [-13.981, 2.786, -8.028], [-2.041, 2.78, -8.07], [-10.054, 2.882, -8.002], [-6.026, 2.952, -7.92], [-8.05, 4.346, -8.059], [-12.046, 4.292, -8.056], [-20.042, 4.165, -7.997], [-16.005, 4.169, -7.979], [-3.989, 4.263, -7.981], [-12.029, 0.0, -6.015], [-14.034, 1.418, -6.015], [-8.019, 0.0, -6.015], [-10.024, 1.418, -6.015], [-4.01, 0.0, -6.015], [-6.015, 1.418, -6.015], [0.0, 0.0, -6.015], [-2.005, 1.418, -6.015], [-16.039, 0.0, -6.015], [-18.044, 1.418, -6.015], [-10.024, 2.835, -4.01], [-12.029, 4.253, -4.01], [-6.015, 2.835, -4.01], [-8.019, 4.253, -4.01], [-2.005, 2.835, -4.01], [-4.01, 4.253, -4.01], [-18.044, 2.835, -4.01], [0.0, 4.253, -4.01], [-14.034, 2.835, -4.01], [-16.039, 4.253, -4.01], [-8.019, 0.0, -2.005], [-10.024, 1.418, -2.005], [-4.01, 0.0, -2.005], [-6.015, 1.418, -2.005], [0.0, 0.0, -2.005], [-2.005, 1.418, -2.005], [-16.039, 0.0, -2.005], [-18.044, 1.418, -2.005], [-12.029, 0.0, -2.005], [-14.034, 1.418, -2.005], [-6.015, 2.835, 0.0], [-8.019, 4.253, 0.0], [-2.005, 2.835, 0.0], [-4.01, 4.253, 0.0], [-18.044, 2.835, 0.0], [0.0, 4.253, 0.0], [-14.034, 2.835, 0.0], [-16.039, 4.253, 0.0], [-10.024, 2.835, 0.0], [-12.029, 4.253, 0.0], [-4.01, 0.0, 2.005], [-6.015, 1.418, 2.005], [0.0, 0.0, 2.005], [-2.005, 1.418, 2.005], [-16.039, 0.0, 2.005], [-18.044, 1.418, 2.005], [-12.029, 0.0, 2.005], [-14.034, 1.418, 2.005], [-8.019, 0.0, 2.005], [-10.024, 1.418, 2.005], [-2.005, 2.835, 4.01], [-4.01, 4.253, 4.01], [-18.044, 2.835, 4.01], [0.0, 4.253, 4.01], [-14.034, 2.835, 4.01], [-16.039, 4.253, 4.01], [-10.024, 2.835, 4.01], [-12.029, 4.253, 4.01], [-6.015, 2.835, 4.01], [-8.019, 4.253, 4.01], [0.0, 0.0, 6.015], [-2.005, 1.418, 6.015], [-16.039, 0.0, 6.015], [-18.044, 1.418, 6.015], [-12.029, 0.0, 6.015], [-14.034, 1.418, 6.015], [-8.019, 0.0, 6.015], [-10.024, 1.418, 6.015], [-4.01, 0.0, 6.015], [-6.015, 1.418, 6.015], [-12.051, 4.214, 7.935], [-16.034, 4.407, 8.213], [-3.999, 4.159, 8.0], [-8.047, 4.2, 8.032], [-20.004, 4.301, 8.015], [-14.148, 2.867, 7.986], [-17.937, 2.894, 7.98], [-1.949, 2.839, 8.013], [-6.022, 2.772, 8.008], [-10.046, 2.82, 8.031], [-11.974, 5.732, 9.784], [-19.993, 5.818, 9.952], [-8.241, 5.69, 9.952], [-6.05, 1.153, 9.962], [-13.994, 1.53, 10.047], [-15.048, 4.967, 10.755], [-4.4, 4.934, 10.235], [-10.032, 1.665, 10.218], [-1.7, 1.809, 10.241], [-17.907, 1.739, 10.198], [-12.747, 4.386, 11.717], [-5.623, 2.479, 12.013], [-2.714, 3.584, 12.009], [-3.11, 0.722, 12.091], [-0.199, 4.678, 12.137], [-15.913, 1.911, 12.01], [-8.762, 4.729, 12.198], [-12.165, 1.594, 12.185], [-17.623, 4.709, 11.554], [-6.116, 5.223, 12.449], [-8.436, 2.077, 12.9], [-19.452, 1.96, 12.457], [-11.025, 4.399, 13.699], [-14.087, 1.9, 13.909], [-4.268, 4.756, 14.222], [-1.468, 2.209, 14.168], [-14.873, 4.752, 13.868], [-17.379, 0.553, 13.959], [-4.222, 1.972, 14.438], [-10.552, 1.569, 14.658], [-17.444, 3.296, 14.054], [-1.554, 5.082, 14.559], [-8.275, 5.138, 14.843], [-19.503, 0.762, 15.425], [-12.736, 0.414, 15.338], [-6.21, 3.668, 15.612], [-19.588, 3.477, 15.509], [-6.326, 0.849, 15.664], [-12.678, 3.234, 15.409], [-15.647, 1.989, 16.027], [-8.455, 2.249, 16.55], [-17.36, 4.86, 16.429], [-3.958, 5.062, 16.877], [-10.729, 4.885, 16.794], [-1.892, 2.069, 16.824], [-14.108, 4.787, 17.291], [-7.251, 5.032, 17.859], [-0.642, 4.926, 17.662], [-11.911, 2.007, 17.608], [-5.197, 2.217, 17.786], [-18.684, 2.073, 17.565], [-16.247, 3.411, 18.465], [-9.573, 3.517, 18.732], [-2.919, 3.542, 18.934], [-16.242, 0.61, 18.466], [-9.568, 0.718, 18.703], [-2.918, 0.71, 18.983], [-11.922, 4.899, 19.779], [-5.11, 4.971, 20.01], [-18.416, 4.857, 19.721], [-14.21, 2.019, 19.62], [-7.483, 2.183, 19.916], [-0.661, 2.047, 19.863], [-17.428, 2.014, 20.695], [-10.777, 2.071, 20.845], [-4.069, 2.134, 21.035], [-15.2, 4.859, 20.696], [-8.585, 5.018, 20.938], [-1.799, 4.876, 21.044], [-19.675, 0.583, 21.9], [-13.006, 0.63, 21.832], [-6.351, 0.757, 21.967], [-19.681, 3.422, 21.909], [-12.998, 3.485, 21.853], [-6.325, 3.582, 21.98], [-15.09, 2.036, 22.815], [-8.624, 2.201, 23.129], [-1.918, 2.011, 23.268], [-17.524, 4.804, 22.838], [-10.705, 4.997, 23.07], [-4.035, 4.908, 23.189]]}, "structure_relaxed_in_r2scan": {"lattice_angstrom": [[0.0, 5.671, 0.0], [-20.049, 0.0, 0.0], [6.314, -1.834, 40.73]], "species": ["Zr", "Zr", "Zr", "Zr", "Zr", "Zr", "Rh", "Rh", "Rh", "Rh", "Rh", "Rh", "Ga", "Zr", "Zr", "Zr", "Zr", "Zr", "Ga", "As", "Ga", "As", "Ga", "Zr", "Zr", "Zr", "Rh", "Zr", "Zr", "Zr", "Ga", "As", "As", "As", "Zr", "As", "As", "As", "As", "Ga", "As", "Ga", "Ga", "Ga", "Ga", "Ga", "Ga", "Ga", "Ga", "Ga", "As", "As", "As", "As", "As", "Ga", "As", "Ga", "As", "Ga", "As", "Ga", "As", "Ga", "As", "Ga", "As", "Ga", "As", "Ga", "As", "Ga", "As", "Ga", "As", "Ga", "As", "Ga", "As", "Ga", "As", "Ga", "As", "Ga", "As", "Ga", "As", "Ga", "As", "Ga", "As", "Ga", "As", "Ga", "As", "Ga", "As", "Ga", "As", "Ga", "As", "Ga", "As", "Ga", "As", "Ga", "As", "Ga", "As", "Ga", "As", "Ga", "As", "Ga", "As", "Ga", "As", "Ga", "As", "Ga", "As", "Ga", "As", "Ga", "As", "As", "As", "As", "As", "As", "Ga", "Ga", "Ga", "Ga", "Ga", "Ga", "Ga", "Ga", "As", "As", "Ga", "Ga", "As", "As", "As", "As", "Ga", "Zr", "Ga", "As", "Zr", "As", "Zr", "Zr", "Zr", "Zr", "Zr", "Zr", "As", "As", "Ga", "Zr", "As", "Zr", "Ga", "Ga", "Zr", "Zr", "Rh", "Rh", "Rh", "Rh", "Rh", "Rh", "Zr", "Zr", "Zr", "Zr", "Zr", "Zr", "Zr", "Zr", "Zr", "Zr", "Zr", "Zr", "Rh", "Rh", "Rh", "Rh", "Rh", "Rh", "Zr", "Zr", "Zr", "Zr", "Zr", "Zr", "Zr", "Zr", "Zr", "Zr", "Zr", "Zr", "Rh", "Rh", "Rh", "Rh", "Rh", "Rh", "Zr", "Zr", "Zr", "Zr", "Zr", "Zr"], "cartesian_positions_angstrom": [[-13.818, 1.246, -16.721], [-11.581, 3.979, -16.69], [-5.034, 3.799, -16.814], [-18.19, 3.946, -16.718], [-7.146, 0.938, -16.508], [-0.151, 1.028, -16.716], [-2.602, 2.419, -16.14], [-2.596, 5.256, -16.065], [-9.349, 5.19, -15.195], [-9.209, 2.377, -15.421], [-16.343, 5.603, -15.537], [-15.997, 2.694, -15.493], [-18.214, 1.671, -14.683], [-11.513, 1.224, -14.642], [-0.748, 3.818, -14.674], [-4.612, 0.951, -14.704], [-14.222, 4.426, -14.423], [-6.805, 3.831, -14.348], [-1.551, 1.056, -14.267], [-11.518, 4.145, -13.957], [-3.858, 3.775, -14.218], [-14.047, 1.607, -13.952], [-7.5, 0.971, -13.677], [-17.682, 4.337, -13.577], [-9.507, 2.765, -12.722], [-16.208, 1.446, -12.482], [-2.287, 2.664, -12.4], [-19.657, 1.394, -12.3], [-9.884, 5.606, -12.272], [-2.658, 5.245, -12.163], [-4.795, 2.015, -12.155], [-7.44, 4.421, -11.839], [-15.429, 4.153, -11.966], [-20.01, 4.203, -12.035], [-12.716, 2.927, -11.815], [-1.901, 1.466, -10.225], [-17.894, 1.346, -10.144], [-10.215, 1.69, -10.229], [-14.027, 1.37, -10.056], [-12.113, 5.413, -10.309], [-5.944, 1.655, -9.94], [-7.922, 5.931, -9.976], [-15.934, 5.498, -9.95], [-4.266, 5.555, -10.024], [-19.988, 5.591, -9.891], [-18.009, 2.752, -8.086], [-13.969, 2.798, -8.037], [-2.039, 2.761, -8.088], [-10.046, 2.879, -8.015], [-6.029, 2.954, -7.927], [-8.052, 4.349, -8.048], [-12.03, 4.302, -8.047], [-20.041, 4.157, -7.978], [-16.009, 4.163, -7.963], [-3.986, 4.256, -7.977], [-12.029, 0.0, -6.015], [-14.034, 1.418, -6.015], [-8.019, 0.0, -6.015], [-10.024, 1.418, -6.015], [-4.01, 0.0, -6.015], [-6.015, 1.418, -6.015], [0.0, 0.0, -6.015], [-2.005, 1.418, -6.015], [-16.039, 0.0, -6.015], [-18.044, 1.418, -6.015], [-10.024, 2.835, -4.01], [-12.029, 4.253, -4.01], [-6.015, 2.835, -4.01], [-8.019, 4.253, -4.01], [-2.005, 2.835, -4.01], [-4.01, 4.253, -4.01], [-18.044, 2.835, -4.01], [0.0, 4.253, -4.01], [-14.034, 2.835, -4.01], [-16.039, 4.253, -4.01], [-8.019, 0.0, -2.005], [-10.024, 1.418, -2.005], [-4.01, 0.0, -2.005], [-6.015, 1.418, -2.005], [0.0, 0.0, -2.005], [-2.005, 1.418, -2.005], [-16.039, 0.0, -2.005], [-18.044, 1.418, -2.005], [-12.029, 0.0, -2.005], [-14.034, 1.418, -2.005], [-6.015, 2.835, 0.0], [-8.019, 4.253, 0.0], [-2.005, 2.835, 0.0], [-4.01, 4.253, 0.0], [-18.044, 2.835, 0.0], [0.0, 4.253, 0.0], [-14.034, 2.835, 0.0], [-16.039, 4.253, 0.0], [-10.024, 2.835, 0.0], [-12.029, 4.253, 0.0], [-4.01, 0.0, 2.005], [-6.015, 1.418, 2.005], [0.0, 0.0, 2.005], [-2.005, 1.418, 2.005], [-16.039, 0.0, 2.005], [-18.044, 1.418, 2.005], [-12.029, 0.0, 2.005], [-14.034, 1.418, 2.005], [-8.019, 0.0, 2.005], [-10.024, 1.418, 2.005], [-2.005, 2.835, 4.01], [-4.01, 4.253, 4.01], [-18.044, 2.835, 4.01], [0.0, 4.253, 4.01], [-14.034, 2.835, 4.01], [-16.039, 4.253, 4.01], [-10.024, 2.835, 4.01], [-12.029, 4.253, 4.01], [-6.015, 2.835, 4.01], [-8.019, 4.253, 4.01], [0.0, 0.0, 6.015], [-2.005, 1.418, 6.015], [-16.039, 0.0, 6.015], [-18.044, 1.418, 6.015], [-12.029, 0.0, 6.015], [-14.034, 1.418, 6.015], [-8.019, 0.0, 6.015], [-10.024, 1.418, 6.015], [-4.01, 0.0, 6.015], [-6.015, 1.418, 6.015], [-12.075, 4.169, 7.874], [-16.082, 4.442, 8.225], [-4.013, 4.142, 7.985], [-8.055, 4.211, 8.062], [-20.019, 4.292, 7.988], [-14.192, 2.889, 8.0], [-17.948, 2.916, 7.962], [-1.956, 2.838, 8.022], [-6.044, 2.756, 8.03], [-10.056, 2.801, 8.023], [-11.971, 5.721, 9.664], [-19.935, 5.824, 9.906], [-8.271, 5.681, 10.035], [-6.038, 1.068, 9.938], [-13.912, 1.547, 10.048], [-14.861, 4.916, 11.053], [-4.401, 4.839, 10.253], [-10.106, 1.597, 10.132], [-1.622, 1.819, 10.233], [-17.841, 1.741, 10.173], [-12.538, 4.38, 11.657], [-5.425, 2.582, 11.806], [-2.581, 3.609, 12.023], [-3.115, 0.765, 12.028], [-0.061, 4.735, 12.123], [-15.843, 1.902, 11.965], [-8.678, 4.744, 12.312], [-12.1, 1.55, 12.194], [-17.521, 4.712, 11.334], [-6.082, 5.305, 12.525], [-7.749, 2.451, 13.551], [-19.376, 2.019, 12.495], [-11.0, 4.429, 13.775], [-14.033, 2.058, 13.863], [-4.158, 4.799, 14.206], [-1.441, 2.185, 14.132], [-14.796, 4.87, 13.98], [-17.34, 0.546, 13.878], [-4.252, 2.024, 14.373], [-10.482, 1.727, 14.75], [-17.38, 3.376, 13.997], [-1.457, 5.086, 14.553], [-8.367, 5.304, 15.007], [-19.47, 0.804, 15.388], [-12.739, 0.52, 15.327], [-6.24, 3.731, 15.422], [-19.548, 3.501, 15.442], [-6.255, 0.86, 15.627], [-12.654, 3.317, 15.451], [-15.534, 2.053, 16.065], [-8.33, 2.322, 16.727], [-17.37, 4.914, 16.386], [-3.921, 5.065, 16.883], [-10.8, 4.93, 16.854], [-1.845, 2.114, 16.798], [-14.138, 4.874, 17.356], [-7.28, 5.094, 17.941], [-0.64, 4.969, 17.642], [-12.017, 2.061, 17.694], [-5.131, 2.239, 17.769], [-18.655, 2.102, 17.546], [-16.305, 3.462, 18.373], [-9.628, 3.582, 18.784], [-2.781, 3.564, 18.895], [-16.324, 0.656, 18.373], [-9.609, 0.764, 18.736], [-2.796, 0.723, 18.934], [-12.001, 4.936, 19.714], [-5.126, 4.986, 19.989], [-18.396, 4.871, 19.707], [-14.274, 2.044, 19.624], [-7.355, 2.229, 19.882], [-0.622, 2.089, 19.83], [-17.448, 2.025, 20.646], [-10.837, 2.098, 20.758], [-4.077, 2.153, 20.964], [-15.263, 4.885, 20.629], [-8.571, 5.065, 20.874], [-1.916, 4.914, 21.054], [-19.764, 0.587, 21.884], [-13.003, 0.634, 21.877], [-6.377, 0.794, 21.992], [-19.764, 3.441, 21.91], [-12.98, 3.484, 21.884], [-6.375, 3.616, 22.017], [-15.131, 2.038, 22.709], [-8.66, 2.238, 22.993], [-1.948, 2.014, 23.238], [-17.574, 4.811, 22.732], [-10.744, 5.024, 22.948], [-4.111, 4.948, 23.103]]}}], "notes_on_the_results": {"notes": ["in its cell the two crystals have mixed, so the interface isn't abrupt: the barrier there is that of the mixed layer found, and not of the contact's own crystal and face, and the interface energy includes the heat of that reaction, as far as this thin cell and short search let it go", "the search could add or remove atoms at the chemical potentials given, as if from a reservoir, and the interface energy includes what that gained; had the two crystals been their only source, with pure elements left over, the same cells would give 0.04 J/m², or less if those elements reacted in turn", "the calculated gap is 0.2 to 0.4 eV narrower than the measured one"]}, "run_times": ["structure search with the learned potential PET-MAD, 3 runs (194 to 216 atoms): 732 to 1,074 s each on 16 vCPUs (AMD EPYC).", "r²SCAN relaxation in our DFT code (216 atoms): 1,115 s on 60 vCPUs (Intel Xeon).", "r²SCAN single point in our DFT code (216 atoms): 1,734 s on 60 vCPUs (Intel Xeon)."]}